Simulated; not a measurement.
{"formula": "LiSr2BiS4", "space_group": "Imma", "property": "spin–orbit splittings at the band edges", "method": {"name": "r²SCAN with spin–orbit coupling", "program": "dft", "known_error": "In our tests on 11 semiconductors with no atom heavier than tellurium, r²SCAN's split-off energies were typically 5% under the measured ones (in Carrier and Wei, arXiv:cond-mat/0403409), while its gaps are usually too narrow, and its spin splittings have had only one test against measurement (Sakano et al., arXiv:1205.3005)."}, "notes": ["The bands, and so the gap, were made self-consistent with spin–orbit coupling, with no atom moved.", "The crystal has an inversion, which with time reversal keeps every level twofold, so no band's spins are split.", "Coordinates of k are in the reciprocal axes of the conventional cell.", "The remaining notes are on the crystal's structure and ground state.", "Without spin–orbit coupling, the gap in r²SCAN of a compound of Pb, Bi or Po can be far wider than the real one, as it is in PbTe and Bi₂Te₃.", "With spin–orbit coupling a gap in r²SCAN is usually too narrow, so it needn't be nearer the real one than the gap without."], "values": {"r²SCAN_gap_without_the_coupling_eV": 2.27, "r²SCAN_gap_with_the_coupling_eV": 1.73, "valence_top_at": "near k = (0, 0.17, 0)", "conduction_bottom_at": "zone-boundary point k = (0, 0.5, 0.5)", "valence_spin_splitting_meV": 0, "valence_spin_splitting_coefficient_α_eV_Å": 0, "conduction_spin_splitting_meV": 0, "conduction_spin_splitting_coefficient_α_eV_Å": 0}, "structure": {"cell": {"a": 8.196, "b": 8.358, "c": 11.539}, "sites": [["Li", "4a", 0, 0, 0], ["Sr", "4b", 0, 0, 0.5], ["Sr", "4c", 0.25, 0.25, 0.25], ["Bi", "4d", 0.25, 0.25, 0.75], ["S", "8h", 0, 0.0106, 0.758], ["S", "8i", 0.2425, 0.25, 0.9943]], "relaxed_in": "r²SCAN", "starting_structure": "a calculated one from the Alexandria database"}, "ground_state": {"method": "r²SCAN", "program": "dft", "energy_above_hull_meV_per_atom": 54, "magnetic_order": "none"}, "notes_on_the_results": {"notes": ["Without the coupling, neither edge is a threefold level that lies clear of the other bands, so no split-off energy is given."]}, "run_times": {"this_property": ["r²SCAN+SOC single point with band energies (16 atoms, 3×3×3 k-mesh, with a search for the band edges over many further k-points): 7 s on 16 vCPUs (AMD EPYC)."]}}